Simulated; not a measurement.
{"formula": "SrGaPaO5", "space_group": "C2/c", "property": "refractive index and optical absorption", "method": {"name": "r²SCAN with spin–orbit coupling, by independent particles, with the shift that would give HSE06's gap without the coupling, and without excitons, local fields or phonons", "program": "dft", "known_error": "In our tests it missed 15 measured gaps of compounds of Tl, Pb or Bi by 0.4 eV on average, mostly too low, and eight refractive indices were 4% too high."}, "notes": ["Each transition is smeared by 0.1 eV, which limits how well an onset is placed.", "r²SCAN misplaces the f levels of Pa, so the transitions from or to them are unreliable.", "The remaining notes are on the crystal's structure and ground state.", "Few compounds of Pa have been made, so a missing competing phase is likelier than usual.", "Where empty 5f levels set the gap, that in r²SCAN can be far narrower than a hybrid functional's, and we haven't tested it against measurement.", "With spin–orbit coupling a gap in r²SCAN is usually too narrow, so it needn't be nearer the real one than the gap without."], "structure": {"cell": {"a": 7.122, "b": 9.669, "c": 7.896, "beta": 112.83}, "sites": [["Sr", "4e", 0, 0.3381, 0.25], ["Ga", "4e", 0, 0.6826, 0.25], ["Pa", "4a", 0, 0, 0], ["O", "4e", 0, 0.0855, 0.25], ["O", "8f", 0.1086, 0.2056, 0.6203], ["O", "8f", 0.1828, 0.4401, 0.9115]], "relaxed_in": "r²SCAN", "starting_structure": "a calculated one from the Alexandria database"}, "values": {"refractive_index_at_long_wavelengths": 1.83, "electronic_permittivity": 3.36, "refractive_index_at_589_nm": 1.86, "refractive_index_at_589_nm_by_polarisation": {"at 27° from a": 1.84, "along b": 1.87, "at 49° from c": 1.87}, "birefringence_at_long_wavelengths": 0.027, "birefringence_at_589_nm": 0.028, "abbe_number": 45, "onset_of_direct_absorption_at_1_per_μm_eV": 5.42, "onset_above_band_gap_eV": 0.3, "onset_of_direct_absorption_at_10_per_μm_eV": 6.13, "direct_absorption_at_589_nm_per_μm": 0, "efficiency_of_an_ideal_solar_cell_0.5_μm_thick_by_direct_absorption_percent": 0.0}, "ground_state": {"method": "r²SCAN", "program": "dft", "energy_above_hull_meV_per_atom": 70, "magnetic_order": "none"}, "notes_on_the_results": {"notes": ["Every transition is moved up by 1.61 eV, which without the coupling would make the least direct gap 5.40 eV, as in HSE06. The coupling narrows r²SCAN's least direct gap by 0.28 eV, to 3.51 eV, which the shift makes 5.12 eV. It narrows r²SCAN's band gap by 0.27 eV, and the same change turns the 5.38 eV in HSE06 into 5.11 eV.", "Some polarisation reaches 1 per μm at 5.32 eV, and at 5.47 eV all of them do, a spread of 0.15 eV. The first polarisation lies at 4° from c and the last along b, 90° apart.", "Up to 12 eV, the mean ε₂, smoothed by 0.1 eV, has a peak of 4.2 at 9.1 eV.", "Without the coupling, by the same functional and shift, absorption would reach 1 per μm at 5.77 eV, which is 0.39 eV above its band gap of 5.38 eV; the index at 589 nm would be 1.86; the Abbe number would be 44.5; a film's efficiency would be 0.0%."]}, "run_times": {"this_property": ["r²SCAN single point (16 atoms, 45 k-points): 15 s on 4 vCPUs (Intel Xeon).", "HSE06 single point with band energies (16 atoms, 3×3×3 k-mesh, bands at 5 k-points): 98 s on 16 vCPUs (Intel Xeon).", "r²SCAN+SOC single point with band energies (16 atoms, 45 k-points, with a search for the band edges over many further k-points): 24 s on 16 vCPUs (Intel Xeon).", "r²SCAN+SOC single point with independent-particle optics (16 atoms, 48 k-points, 1,296-point k-mesh for the optics, 172 empty bands): 38 min on 32 vCPUs (Intel Xeon).", "r²SCAN single point with independent-particle optics (16 atoms, 48 k-points, 1,296-point k-mesh for the optics, 152 bands): 61 s on 16 vCPUs (Intel Xeon).", "r²SCAN single point with independent-particle optics (16 atoms, 84 k-points, 152 bands, k·p interpolation between the k-points): 1.9 min on 4 vCPUs (Intel Xeon).", "Together these used 21 vCPU-hours."]}}